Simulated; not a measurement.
{"formula": "La14MgSn", "space_group": "P4/mmm", "property": "magnetic ground state among collinear orders", "method": {"name": "r²SCAN", "program": "dft", "known_error": "On metals with no moment on V to Ni or in an f shell in our tests, it told rightly whether a magnet has a net moment or is an antiferromagnet in 4 of 7, gave moments to 7 of 18 that have no magnetic order, and made weak magnets' moments several times too large. Its competing phases and elements may have used any of our builds. Put on one zero, their energies agreed within 0.13 meV per atom in nine of ten, but about one magnetic run in fifty ended in another state."}, "notes": ["The moments are spins alone, and a site's is that within a sphere whose radius is about 0.4 of its atom's shortest bond.", "A label such as La3 counts that element's sites, in the structure's order.", "The values with spin–orbit coupling rest on a further run, with no atom moved and the spins started along c. All the others leave it out."], "caution": "Some of these results are doubtful; see the notes after them.", "structure": {"cell": {"a": 7.364, "c": 10.435}, "sites": [["La", "1a", 0, 0, 0], ["La", "1c", 0.5, 0.5, 0], ["La", "2e", 0, 0.5, 0.5], ["La", "2f", 0, 0.5, 0], ["La", "8r", 0.2525, 0.2525, 0.2569], ["Mg", "1b", 0, 0, 0.5], ["Sn", "1d", 0.5, 0.5, 0.5]], "relaxed_in": "r²SCAN", "starting_structure": "a calculated one from the Alexandria database"}, "values": {"magnetic_order": "antiferromagnetic", "kind_of_order_is_decided_in_this_method": true, "net_moment_μB_per_formula_unit": 0.0, "site_moments_μB": {"La3": [0.47, -0.47], "La5": [0.18, -0.18], "Mg": [0.08, -0.08], "Sn": [0.05, -0.05]}, "with_spin_orbit": {"sizes_of_spin_moments_μB": {"La": {"from": 0.0, "to": 0.43}}}, "without_it_on_the_same_k_points": {"sizes_of_spin_moments_μB": {"La": {"from": 0.0, "to": 0.43}}}, "list_of_orders": [{"order": "the ground state's order (spins opposed in all of the La3–La5 pairs at 3.63 Å and none of the La3–La3 pairs at 5.13 Å)", "energy_meV_per_magnetic_atom": -48}, {"order": "spins opposed in all of the La3–La3 pairs at 5.13 Å (0.4 μB on only 1/5 of the La)", "energy_meV_per_magnetic_atom": -31}, {"order": "no moments", "energy_meV_per_magnetic_atom": 0}]}, "ground_state": {"method": "r²SCAN", "program": "dft", "energy_above_hull_meV_per_atom": 20}, "notes_on_the_results": {"notes": ["By their coarse meshes of k-points, the list's energies can be several meV off.", "Spins are parallel out to 10.41 Å, and opposed in all of the La3–La3 pairs at 10.44 Å and in none at 11.64 Å. That leaves out the La atoms with smaller moments. The spins form alternating (001) layers, 10.4 Å apart. Only some starts reach its moments, and DFT often gives such a metal moments that the real one lacks, so this one's may not be real.", "This is the lowest state found from nine collinear starts. The list's distances and energies, per magnetic atom, are from rougher runs with fewer k-points, on the structure relaxed from parallel spins. With the two compared states relaxed and with the full k-points, this state lies 80 meV per magnetic atom below the state without moments. The atoms that count as magnetic here are 1/7 of the La."]}}